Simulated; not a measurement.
{"formula": "Ca3ZnAl4O10", "space_group": "Pca2_1", "property": "electronic permittivity and Born charges", "method": {"name": "HSE06 perturbation theory, with the ions held, on the structure from r²SCAN", "program": "dft", "known_error": "In our tests of HSE06 on 19 crystals without moments, the electronic permittivity was typically 2% from the measured one, and at worst 35% too low."}, "notes": ["The indices and the reflectance, at normal incidence, hold well below the gap and above the vibrations, and the polarisability is by Clausius and Mossotti's relation. A single permittivity is a mean over directions, and the single index and the reflectance follow from the mean electronic permittivity. The principal indices are listed lowest first, and the birefringence is their spread.", "Tensors have x along a and y in the plane of a and b, and a Born tensor is that of the atom at its site's listed position, with a row for each direction of the field. An element's sites are numbered in the structure's order.", "The structure's stability wasn't tested in HSE06.", "The remaining notes are on the crystal's structure and ground state.", "The gap in r²SCAN is typically 20 to 30% too narrow, by our tests."], "structure": {"cell": {"a": 16.749, "b": 5.124, "c": 10.688}, "sites": [["Ca", "4a", 0.1059, 0.2094, 0], ["Ca", "4a", 0.1096, 0.2089, 0.3517], ["Ca", "4a", 0.2087, 0.2294, 0.6612], ["Zn", "4a", 0.0797, 0.6485, 0.5221], ["Al", "4a", 0.0302, 0.1361, 0.6748], ["Al", "4a", 0.0754, 0.6338, 0.8207], ["Al", "4a", 0.1646, 0.764, 0.1718], ["Al", "4a", 0.248, 0.7038, 0.9209], ["O", "4a", 0.0045, 0.5098, 0.9235], ["O", "4a", 0.0579, 0.4666, 0.6806], ["O", "4a", 0.0716, 0.9293, 0.1721], ["O", "4a", 0.0719, 0.9749, 0.8078], ["O", "4a", 0.0851, 0.0151, 0.5471], ["O", "4a", 0.1656, 0.4272, 0.1715], ["O", "4a", 0.1697, 0.5087, 0.8622], ["O", "4a", 0.181, 0.4854, 0.4799], ["O", "4a", 0.212, 0.9115, 0.0408], ["O", "4a", 0.2143, 0.9076, 0.301]], "relaxed_in": "r²SCAN", "starting_structure": "a calculated one from the Materials Project"}, "values": {"electronic_permittivity": 2.84, "refractive_index": 1.68, "principal_refractive_indices": [1.682, 1.683, 1.688], "birefringence": 0.007, "reflectance_below_the_gap": 0.065, "electronic_polarisability_Å3_per_formula_unit": 20.8, "electronic_permittivity_tensor": [[2.83, 0, 0], [0, 2.85, 0], [0, 0, 2.83]], "born_charges_e": [{"site": "Ca1", "mean": 2.36, "tensor": [[2.26, -0.04, 0.21], [-0.05, 2.37, -0.12], [0.19, -0.14, 2.45]]}, {"site": "Ca2", "mean": 2.35, "tensor": [[2.18, 0.01, -0.16], [-0.02, 2.31, 0.08], [-0.13, 0.13, 2.56]]}, {"site": "Ca3", "mean": 2.4, "tensor": [[2.62, -0.08, 0.12], [0, 2.31, -0.02], [0.09, -0.02, 2.27]]}, {"site": "Zn", "mean": 1.89, "tensor": [[1.86, 0.06, 0.06], [0.06, 2.04, 0.03], [0.05, 0.07, 1.76]]}, {"site": "Al1", "mean": 2.57, "tensor": [[2.51, 0.03, -0.05], [-0.1, 2.64, 0.03], [-0.07, -0.08, 2.55]]}, {"site": "Al2", "mean": 2.49, "tensor": [[2.43, 0.01, -0.11], [0.05, 2.56, -0.01], [-0.03, -0.05, 2.5]]}, {"site": "Al3", "mean": 2.46, "tensor": [[2.35, -0.14, -0.01], [-0.13, 2.59, -0.01], [0.02, 0.01, 2.44]]}, {"site": "Al4", "mean": 2.6, "tensor": [[2.72, -0.05, -0.05], [-0.01, 2.43, 0], [-0.1, -0.03, 2.63]]}, {"site": "O1", "mean": -1.96, "tensor": [[-2.26, -0.09, 0.41], [0.01, -1.74, 0.29], [0.41, 0.38, -1.88]]}, {"site": "O2", "mean": -1.9, "tensor": [[-1.4, -0.15, 0.05], [-0.11, -2.16, -0.08], [0.05, -0.05, -2.15]]}, {"site": "O3", "mean": -1.91, "tensor": [[-2.43, 0.13, 0], [0.11, -1.65, 0.02], [0, 0, -1.64]]}, {"site": "O4", "mean": -1.89, "tensor": [[-1.53, 0.03, -0.17], [0.02, -2.19, 0.17], [-0.17, 0.22, -1.97]]}, {"site": "O5", "mean": -1.89, "tensor": [[-1.61, -0.03, 0.2], [-0.01, -2.1, -0.17], [0.2, -0.1, -1.97]]}, {"site": "O6", "mean": -1.96, "tensor": [[-1.8, 0.02, 0.02], [0.02, -2.17, -0.02], [0.02, -0.03, -1.91]]}, {"site": "O7", "mean": -1.89, "tensor": [[-2.26, -0.14, -0.15], [-0.19, -1.68, -0.05], [-0.14, -0.03, -1.75]]}, {"site": "O8", "mean": -1.93, "tensor": [[-2.14, -0.16, 0.04], [-0.17, -1.84, 0.12], [0.04, 0.09, -1.79]]}, {"site": "O9", "mean": -1.89, "tensor": [[-1.77, 0.07, 0.23], [0.11, -1.9, -0.17], [0.2, -0.12, -2.01]]}, {"site": "O10", "mean": -1.88, "tensor": [[-1.73, 0.09, -0.23], [0.11, -1.84, 0.16], [-0.21, 0.12, -2.07]]}]}, "ground_state": {"method": "r²SCAN", "program": "dft", "energy_above_hull_meV_per_atom": 9, "magnetic_order": "none"}, "run_times": {"this_property": ["HSE06 single point (72 atoms, 4 k-points): 92 s on 16 vCPUs (Intel Xeon).", "HSE06 DFPT permittivity and Born charges with their ground state (72 atoms, 4 k-points, further k-points of its own for the field's response): 6.0 min on 32 vCPUs (Intel Xeon).", "Together these used 3.6 vCPU-hours."]}}